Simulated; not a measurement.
{"formula": "Mg2Si", "space_group": "Fm-3m", "property": "the optical frequencies, with the atoms that move in each", "method": {"name": "lattice dynamics at Γ, starting from the crystal as relaxed in LDA", "program": "our DFT code", "run_in": "LDA", "as_run": ["Our DFT code calculated the vibrations at Γ by perturbation theory in LDA, for the relaxed crystal."], "in_general": "The harmonic frequencies at the zone centre of the primitive cell are calculated in the ground state's own method and magnetic order, for a metal or an insulator. They leave out the longitudinal shift, anharmonicity and the rest of the zone, so they can't show that a crystal is stable. Against 15 or more crystals' measurements, r²SCAN's and HSE06's highest frequency was typically 2 or 3% off, more if soft. Our DFT code gives the force constants, or VASP the forces on displaced atoms, from which our own scripts take them. The scripts impose the crystal's symmetry and the acoustic sum rule, and find the modes."}, "notes": ["Our DFT code calculated the vibrations at Γ by perturbation theory in LDA, for the relaxed crystal."], "structure": {"cell": {"a": 6.26}, "sites": [["Mg", "8c", 0.25, 0.25, 0.25], ["Si", "4a", 0, 0, 0]], "relaxed_in": "LDA", "starting_structure": "a measured one from the Crystallography Open Database"}, "values": {"lowest_optical_vibration_at_Γ_in_cm⁻¹": 264, "highest_vibration_at_Γ_without_the_longitudinal_shift_in_cm⁻¹": 287}, "notes_on_the_results": {"notes": ["Optical vibrations at Γ in cm⁻¹, each with the element that has the largest share of its kinetic energy: 264 (×3, 100% Mg), 287 (×3, 63% Si). In a polar crystal these are the transverse frequencies.", "Each element's frequency in cm⁻¹, if one of its atoms moved in every primitive cell, all in step, with the other atoms held, as a root mean square over sites and directions: Mg 223 and Si 228. The root mean square of all the frequencies at Γ, with the three acoustic ones as zero, is 225 cm⁻¹."]}, "run_times": {"this_calculation": ["Our DFT code, LDA DFPT Γ-point phonons with their ground state (3 atoms, 6×6×6 k-mesh): 23 s on 4 vCPUs (Intel Xeon)."]}}